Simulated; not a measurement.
{"formula": "CuFeSe2", "space_group": "P-42m", "property": "relaxed structure and ground state", "method": {"name": "AM05", "program": "VASP 6.6.1", "in_general": "The crystal is relaxed with density functional theory in VASP, a plane-wave PAW code, using AM05, a GGA functional, with spin. DFT starts from a learned potential's guess (PET-MAD or PET-OMat) where that lies near the starting structure, and from the starting structure too where the guess goes far. A few collinear magnetic orders are tried wherever a moment survives, and the relaxation keeps the starting symmetry unless such an order lowers it. All this is at 0 K, for perfectly ordered crystals, without zero-point energy, spin–orbit coupling, a Hubbard U or long-range dispersion forces. VASP gives the energies, forces and stresses, and our own optimiser moves the atoms and the cell, with the stress corrected for the finite cutoff.", "caveats": ["The ground state's runs didn't search the filling of the open d or f shell, so a state of lower energy, perhaps with a gap, may have been missed.", "X-rays barely tell Cu from Fe. Here Fe is on two sites in equal numbers, as Mössbauer spectra show. The structure was published in P-42c, but lies within 0.1 Å of one in P-42m with half the cell."]}, "structure": {"cell": {"a": 5.458, "c": 5.384}, "sites": [["Cu", "2e", 0.5, 0, 0], ["Fe", "1a", 0, 0, 0], ["Fe", "1c", 0, 0, 0.5], ["Se", "4n", 0.2474, 0.2474, 0.2608]], "relaxed_in": "AM05", "starting_structure": "a guess, made by exchanging Cu and Fe in an entry of the Crystallography Open Database", "before_relaxation": {"space_group": "P-42c", "cell": {"a": 5.53, "c": 11.049}, "sites": [["Fe", "2a", 0, 0, 0.25], ["Fe", "2e", 0, 0, 0], ["Cu", "4m", 0, 0.5, 0.0001], ["Se", "8n", 0.2487, 0.2597, 0.1254]]}}, "values": {"volume_Å3_per_atom": 20.05, "density_g_per_cm3": 5.74, "formation_energy_eV_per_atom": -0.243, "band_gap_eV": 0.1, "least_direct_gap_eV": 0.48, "magnetic_order": "antiferromagnetic", "net_spin_moment_μB_per_formula_unit": 0.0, "largest_atomic_spin_moment_μB": 2.5}, "notes_on_the_results": {"notes": ["Relaxed CuFeSe₂: space group P-42m, 8 atoms in the primitive cell, 20.05 Å³ per atom, 5.74 g/cm³", "The crystal began in space group P-42c with 16 atoms in the primitive cell, and ended within 0.03 Å of this higher symmetry.", "Neighbours: Cu has 4 Se at 2.39 Å and 2 Fe at 2.73 Å [CuSe₄ tetrahedron]. Fe1 has 4 Se at 2.37 Å, 2 Fe at 2.69 Å and 4 Cu at 2.73 Å [FeSe₄ tetrahedron]. Fe2 has 4 Se at 2.30 Å and 2 Fe at 2.69 Å [FeSe₄ tetrahedron]. Se has 2 Fe at 2.30 and 2.37 Å and 2 Cu at 2.39 Å. The shortest Cu–Cu distance is 3.86 Å.", "DFT ends in this structure both from the starting structure and from a learned potential's guess.", "Formation energy: −0.243 eV per atom, from fcc Cu (space group Fm-3m), hcp Fe (space group P6_3/mmc, antiferromagnetic in AM05, unlike the real metal; AM05 puts this form 46 meV per atom lower than bcc Fe) and trigonal Se (space group P3_121).", "Magnetism: antiferromagnetic, with no net moment. Spins are opposed in all of the Fe1–Fe2 pairs at 2.69 Å. The spins form alternating (112) layers, 2.2 Å apart. The moments within atomic spheres, whose radii are about 0.4 of each atom's shortest bond and so grow with it, are Fe2 ±2.48, Fe1 ±2.50 μB.", "This is the lowest state found from 22 collinear starts. On the structure relaxed from parallel spins, rougher runs with fewer k-points give the states these energies in meV per Fe, by the share of pairs that are opposed: this order (all of Fe1–Fe2 at 2.67 Å, none of Fe2–Fe2 at 5.34 Å and all at 5.45 Å), −331; all of Fe1–Fe2 at 2.67 Å, none of Fe2–Fe2 at 5.34 Å and half at 5.45 Å, −331; all of Fe1–Fe2 at 2.67 Å, none of Fe2–Fe2 at 5.34 Å and none at 5.45 Å, −322; parallel, 0. With each relaxed and with the full k-points, this state lies 294 meV per Fe below parallel spins. The list leaves out further states, from −138 up.", "Band gap (AM05): 0.10 eV, indirect. The least direct gap is 0.48 eV. That is in the zone of the magnetic cell, which is twice as large as the crystal's primitive cell and folds its bands."]}, "run_times": {"this_calculation": ["The learned potential PET-OMat, first guess at the structure, which DFT may not use (16 atoms): 8 s on 4 vCPUs (Intel Xeon).", "VASP, AM05 single point, 40 runs: from 48 s (16 atoms, 72 k-points, light settings) to 24 min (32 atoms, 36 k-points, spin-polarised, light settings) on 32 vCPUs, summing to 3.5 h.", "The learned potential PET-OMat, finite-difference Hessian to precondition DFT's relaxation, 14 runs: from 7 s (16 atoms) to 12 s (32 atoms) on 4 vCPUs, summing to 2.0 min.", "VASP, AM05 relaxation, 14 runs: from 4.2 min (16 atoms, 64 k-points, 6 steps) to 1.7 h (16 atoms, 150 k-points, spin-polarised, 18 steps) on 32 vCPUs, summing to 5.8 h.", "VASP, AM05 single point with band energies (16 atoms, 144 k-points, bands at 97 k-points, spin-polarised): 8.2 min on 32 vCPUs (AMD EPYC).", "Together these used 303 vCPU-hours."]}}